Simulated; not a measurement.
{"formula": "CaZn2As2", "space_group": "P-3m1", "property": "lattice thermal conductivity", "of": {"temperature_K": 600}, "method": {"name": "the phonons' Boltzmann equation with three-phonon, four-phonon and isotope scattering, and wave-like tunnelling between branches, on forces from r²SCAN", "program": "The DFT code, phono3py 4.13 and FourPhonon 1.3, with our own scripts for the force constants", "known_error": "In our tests near 300 K, some in PBEsol, crystals that were too anharmonic for this method or had imaginary modes came out at 0.3 to 4 times the measured value."}, "notes": ["Wavevectors q are in the reciprocal axes of the conventional cell."], "caution": "Some of these results are doubtful; see the notes after them.", "values": {"conductivity_W_per_m_K": null}, "structure": {"cell": {"a": 4.146, "c": 6.99}, "sites": [["Ca", "1a", 0, 0, 0], ["Zn", "2d", "1/3", "2/3", 0.3691], ["As", "2d", "1/3", "2/3", 0.7404]], "relaxed_in": "r²SCAN", "starting_structure": "a measured one from the Crystallography Open Database"}, "ground_state": {"method": "r²SCAN", "program": "dft", "energy_above_hull_meV_per_atom": 0, "magnetic_order": "none"}, "notes_on_the_results": {"notes": ["The conductivity isn't settled, since in displacements as large as thermal motion's at 600 K the cubic forces are 32.4% of the harmonic ones, and we trust force constants of the lattice at rest only up to 30%. Its phonons' widths are on average 4.9% of their frequencies. The fitted force constants give no imaginary phonon.", "The solution itself came to 2.27 W/(m K), as a mean over directions. That and the figures below may be far off, and count as no values. In our tests, crystals that were too anharmonic mostly came out at 0.4 to 0.9 times their measured conductivities, but CuI at 4 times. The force constants were fitted to the forces in 114 randomly displaced supercells, with Born charges found by perturbation theory with r²SCAN.", "By direction, the solution came to 2.60 W/(m K) in the plane of a and b, and 1.63 along c.", "The heat capacity is 1.97 MJ/(m³ K). In displacements as large as classical thermal motion's, the cubic forces are 32% of the harmonic ones. The strongest bonds set that figure, which says little of a loosely held atom. Over all the modes, most of which carry little heat, the phonons' widths are on average 4.9% of their frequencies. Four-phonon collisions make 14% of the scattering of those that carry the heat.", "Half of the heat is carried by phonons below 51 cm⁻¹, and nine tenths below 148, in a spectrum that reaches 252. Half is carried by free paths of over 18 nm, in modes that hold 1.0% of the heat capacity. Half is carried by phonons that are faster than 2.4 km/s, and half by those that live longer than 6.3 ps. These medians follow whichever modes still carry the heat, so more scattering can raise them.", "By frequency, in steps of 20 cm⁻¹ from zero, the shares of the heat are 10, 28, 22, 16, 11, 3, 0, 3 and 4%, with 3% above 180. By branch, counted from the lowest at each wavevector, the first 6 carry 27, 25, 26, 6, 5 and 1%, and the other 9 together 11%.", "These are the 8 modes with the largest shares of the heat on this mesh of 2,601 wavevectors, each with its number of equivalent wavevectors, its frequency, speed and lifetime, and their joint share: branch 3 at q = (1/17, 0, 0), ×6, 28 cm⁻¹, 5.0 km/s, 23 ps, 4.7%; branch 1 at q = (1/17, 0, 1/9), ×6, 20 cm⁻¹, 2.6 km/s, 69 ps, 3.3%; branch 3 at q = (0, 1/17, 1/9), ×6, 34 cm⁻¹, 4.4 km/s, 20 ps, 2.7%; branch 2 at q = (1/17, 0, 0), ×6, 17 cm⁻¹, 3.0 km/s, 37 ps, 2.7%; branch 1 at q = (1/17, 0, 0), ×6, 14 cm⁻¹, 2.5 km/s, 47 ps, 2.5%; branch 2 at q = (1/17, 0, 1/9), ×6, 22 cm⁻¹, 2.9 km/s, 31 ps, 1.8%; branch 3 at q = (1/17, 1/17, 1/9), ×12, 51 cm⁻¹, 4.5 km/s, 7.3 ps, 1.7%; branch 3 at q = (0, 0, 1/9), ×2, 25 cm⁻¹, 4.7 km/s, 26 ps, 1.6%. The modes nearest Γ also stand for the longer waves that the mesh misses, so their shares, and those of the lowest frequencies, depend on the mesh.", "It would be 17% higher without four-phonon scattering, the same with one isotope of each element, and 1% lower by relaxation times, which treat every collision as resisting the flow. Tunnelling between modes gives 10% of it, or 0.22 W/(m K), which is left out of the shares of the heat above. Our own correction for the longest sound waves, which phono3py's mesh samples poorly, gives 10% of the conductivity. In grains of 100 nm, whose walls scatter every phonon, it is 1.79 W/(m K), or 79% as much. Of the heat in those grains, tunnelling aside, half is carried below 61 cm⁻¹ and nine tenths below 160, and the lowest three branches carry 72%. With the bulk crystal's tunnelling, the conductivity within such a grain is 2.07 W/(m K) along a, 2.07 along b and 1.21 along c. Tunnelling isn't calculated again for the mean values without four-phonon scattering, with one isotope of each element and in grains, but is held at 0.22 W/(m K).", "By the fitted force constants, the lowest optical mode at Γ is 70 cm⁻¹, moving the atoms mostly perpendicular to c, with 51% of its kinetic energy on Zn and 49% on As; and the lowest mode of the waves that double the cell, at A, is 40 cm⁻¹, moving the atoms mostly perpendicular to c, with 49% of its kinetic energy on As, 38% on Zn and 14% on Ca.", "At 600 K its phonons are strongly damped. Heat then also shifts their frequencies, which is left out, and can change the value by a third or more.", "A separate calculation of its harmonic spectrum, by frozen waves, found no imaginary mode at its own wavevectors.", "The remaining notes are on the crystal's structure and ground state.", "At its size, the gap in r²SCAN is typically 20 to 40% too narrow, by our tests, and can be under half the real one."]}, "run_times": {"this_property": ["Drawing of randomly displaced supercells: 1 s on 4 vCPUs (Intel Xeon).", "r²SCAN single point, 112 runs: from 8 s (20 atoms, 2×2×2 k-mesh) to 31 s (30 atoms, 12 k-points) on 4 vCPUs (AMD EPYC), summing to 36 min.", "r²SCAN single point, 6 runs (30 atoms): from 13 s (18 k-points) to 20 s (36 k-points) on 16 vCPUs (AMD EPYC), summing to 96 s.", "r²SCAN DFPT permittivity and Born charges with their ground state (5 atoms, 243 k-points, 1,125-point k-mesh for the density and further k-points of its own for the field's response): 92 s on 4 vCPUs (AMD EPYC).", "phono3py and FourPhonon, phonon Boltzmann transport with three-phonon scattering and randomly sampled four-phonon processes, after a fit of force constants to given forces (5 atoms, 2,601 three-phonon q-points): 3.2 min on 16 vCPUs (AMD EPYC).", "Together these used 3.8 vCPU-hours."]}}